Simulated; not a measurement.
{"formula": "CrMnCoSi", "space_group": "F-43m", "property": "magnetocrystalline anisotropy and orbital moments", "method": {"name": "r²SCAN with spin–orbit coupling, by second variation with a local stand-in for r²SCAN's exchange–correlation kernel in the spins' response", "program": "dft", "known_error": "We haven't tested its orbital moments against measurements."}, "notes": ["In the calculated order, spins are opposed in all of the Cr–Mn pairs at 2.48 Å and in all of the Co–Cr pairs at 2.86 Å. The real crystal's pattern can be another.", "Orbital moments are means over a site's atoms, within atomic spheres, in second variation, and positive where parallel to the atom's spin.", "The finest k-mesh has 729 points, with 39 empty bands and a smearing of 0.1 eV.", "The remaining notes are on the crystal's structure and ground state.", "r²SCAN puts the magnetic metals Cr, Fe and Co too low in energy beside many of their compounds, so one that has been made can seem unstable, most of all where that element is among its competing phases.", "r²SCAN can give a metal moments that are too large, or that the real one lacks, and can choose the wrong order."], "values": {"anisotropy_constant_MJ_per_m3": null, "spin_magnetisation_T": 0.5, "orbital_moments_μB": {"spins along a": {"Mn": 0.007, "Co": 0.03}}}, "structure": {"cell": {"a": 5.721}, "sites": [["Cr", "4a", 0, 0, 0], ["Mn", "4c", 0.25, 0.25, 0.25], ["Co", "4b", 0.5, 0.5, 0.5], ["Si", "4d", 0.75, 0.75, 0.75]], "relaxed_in": "r²SCAN", "starting_structure": "a calculated one from the Open Quantum Materials Database"}, "ground_state": {"method": "r²SCAN", "program": "dft", "energy_above_hull_meV_per_atom": 13, "magnetic_order": "ferrimagnetic"}, "notes_on_the_results": {"notes": ["Spin–orbit coupling is added to the collinear state by second variation. In r²SCAN the spin moments within atomic spheres are Cr −2.20, Mn 3.22, Co 1.18 μB.", "The crystal and its order are cubic, so to second order in the coupling no direction is favoured. The fourth-order constant that is left isn't calculated. In a metal it is usually some hundredths of a MJ/m³, but can be much more where an atom has a large orbital moment."]}, "run_times": {"this_property": ["r²SCAN single point with force-theorem magnetic anisotropy (4 atoms, 9×9×9 k-mesh, spin-polarised): 24 s on 4 vCPUs (AMD EPYC)."]}}